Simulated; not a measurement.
{"material": "amorphous Ti₀.₇Al₀.₃O₁.₁₃N₀.₄₈ on GaN", "family": "amorphous insulators on GaN and silicon carbide", "design": {"channel": "GaN", "host": "Ti", "guest": "Al", "share": 0.3, "nitrogen": 0.3}, "what": "one periodic stack of amorphous Ti₀.₇Al₀.₃O₁.₁₃N₀.₄₈ and GaN(0001), with two interfaces", "formula": "Al14Ga120Ti32H18N144O58", "method": "Quenched from the melt with the learned potential PET-MAD, and partly relaxed in r²SCAN with the channel's inner planes held. The barriers use this stack's line-up, HSE06 edges for the channel, and dielectric-dependent PBE0 edges for the vibrating glass. The channel is two mirrored halves, whose backs are capped with hydrogen and face each other across a gap.", "check_against_measurements": {"summary": "Barriers for holes were compared with 18 photoemission values from three groups, mostly of simple oxides on GaN. A change of insulator within one group's values was 0.63 eV off, against 1.03 eV for predicting no change, but among the metal oxides alone it was hardly better than predicting no change. Barriers for electrons failed the same check (1.6 eV off, no better than no change), and oxynitrides, the interface's own dipole and the other properties are unchecked.", "properties": {"barrier for holes": {"bar": "missed, with an error in a change of 0.63 eV, where 0.5 was allowed and predicting no change gives 1.03", "least_change_taken_as_resolved": "0.65 eV"}}, "failed": {"barrier for electrons": "an error in a change of 1.63 eV, against a bar of 0.50 and 1.60 for predicting no change"}}, "known_limit": "Against 12 measured cases on GaN and SiC, ten of this method's conduction edges were within about 0.8 eV, as often high as low. MgO's was about 3 eV too low, and that of an oxide of Al and Ti 1.5 eV too high. So a change in the barrier for electrons between insulators was no better than predicting none.", "caveats": ["By our own rule, a cell is partly crystallised if its cations' strongest Bragg peak is over half a perfect crystal's. Glassy ones have 0.15 to 0.4 of it, and some lie between.", "The hybrid's gaps of these glasses can miss those of real films by about 2 eV either way. Silica's is 9.9 eV against a measured 8.9 (Afanas'ev and Stesmans, 2000), and MgO's barriers on GaN are 2.3 eV for holes and 0.1 for electrons, against a measured 1.2 and 2.8 (Supardan and colleagues, 2019)."], "why_null": "On GaN, this method put the conduction edge about 3 eV too low for MgO, and 1.5 eV too high for an oxide of Al and Ti, so it gives no barrier for electrons for insulators like those.", "against_photoemission": "This very pair wasn't compared. In the check's TiO₂ on GaN, the insulator's conduction edge over the channel's valence edge is 0.53 eV above one group's measured value, and the barrier for holes is 0.34 eV above one group's measured value. Nitrogen moves the valence edge, and this design may miss by another amount.", "quench_ps": 13.8, "partly_crystallised": false, "strongest_bragg_peak_of_the_cations": 0.361, "barriers_ev": {"electrons": null, "holes": 0.121}, "r2scan_gap_at_one_k_point_ev": 2.149, "largest_force_left_ev_angstrom": 0.062, "structure_from_learned_potential": {"lattice_angstrom": [[9.567, 5.524, 0.0], [-9.567, 5.524, 0.0], [0.0, 0.0, 46.005]], "sites_fractional": [["Ga", 0.0012, 0.5009, 0.6095], ["Ga", 0.1651, 0.8326, 0.6075], ["Ga", 0.9948, 0.9992, 0.6093], ["Ga", 0.1639, 0.3335, 0.6097], ["Ga", 0.3295, 0.6687, 0.6101], ["Ga", 0.3289, 0.1651, 0.6089], ["Ga", 0.4969, 0.5009, 0.6088], ["Ga", 0.6617, 0.8306, 0.611], ["Ga", 0.5015, 0.0015, 0.6086], ["Ga", 0.6645, 0.3334, 0.6091], ["Ga", 0.8327, 0.6698, 0.6122], ["Ga", 0.8285, 0.1672, 0.6103], ["N", 0.1659, 0.6678, 0.5945], ["N", 0.3339, 0.0013, 0.5959], ["N", 0.1625, 0.1644, 0.5952], ["N", 0.3301, 0.5022, 0.5962], ["N", 0.498, 0.8327, 0.5958], ["N", 0.4965, 0.3332, 0.5959], ["N", 0.6643, 0.6662, 0.5962], ["N", 0.8265, 0.9975, 0.5964], ["N", 0.6657, 0.1679, 0.595], ["N", 0.8327, 0.5026, 0.5973], ["N", 0.998, 0.8342, 0.5959], ["N", 0.9972, 0.3326, 0.5958], ["Ga", 0.167, 0.6665, 0.5528], ["Ga", 0.3338, 0.0004, 0.5532], ["Ga", 0.1659, 0.1662, 0.5532], ["Ga", 0.3328, 0.5005, 0.5535], ["Ga", 0.5, 0.8329, 0.5535], ["Ga", 0.4997, 0.3333, 0.5533], ["Ga", 0.6669, 0.6671, 0.5538], ["Ga", 0.8319, 0.9995, 0.5538], ["Ga", 0.6671, 0.1668, 0.553], ["Ga", 0.8336, 0.501, 0.5541], ["Ga", 0.9991, 0.8332, 0.5535], ["Ga", 0.9996, 0.3331, 0.5535], ["N", 0.0, 0.5, 0.5395], ["N", 0.1667, 0.8333, 0.5395], ["N", 0.0, 0.0, 0.5395], ["N", 0.1667, 0.3333, 0.5395], ["N", 0.3333, 0.6667, 0.5395], ["N", 0.3333, 0.1667, 0.5395], ["N", 0.5, 0.5, 0.5395], ["N", 0.6667, 0.8333, 0.5395], ["N", 0.5, 0.0, 0.5395], ["N", 0.6667, 0.3333, 0.5395], ["N", 0.8333, 0.6667, 0.5395], ["N", 0.8333, 0.1667, 0.5395], ["Ga", 0.0, 0.5, 0.497], ["Ga", 0.1667, 0.8333, 0.497], ["Ga", 0.0, 0.0, 0.497], ["Ga", 0.1667, 0.3333, 0.497], ["Ga", 0.3333, 0.6667, 0.497], ["Ga", 0.3333, 0.1667, 0.497], ["Ga", 0.5, 0.5, 0.497], ["Ga", 0.6667, 0.8333, 0.497], ["Ga", 0.5, 0.0, 0.497], ["Ga", 0.6667, 0.3333, 0.497], ["Ga", 0.8333, 0.6667, 0.497], ["Ga", 0.8333, 0.1667, 0.497], ["N", 0.1667, 0.6667, 0.4831], ["N", 0.3333, 1.0, 0.4831], ["N", 0.1667, 0.1667, 0.4831], ["N", 0.3333, 0.5, 0.4831], ["N", 0.5, 0.8333, 0.4831], ["N", 0.5, 0.3333, 0.4831], ["N", 0.6667, 0.6667, 0.4831], ["N", 0.8333, 1.0, 0.4831], ["N", 0.6667, 0.1667, 0.4831], ["N", 0.8333, 0.5, 0.4831], ["N", 0.0, 0.8333, 0.4831], ["N", 1.0, 0.3333, 0.4831], ["Ga", 0.1667, 0.6667, 0.4405], ["Ga", 0.3333, 1.0, 0.4405], ["Ga", 0.1667, 0.1667, 0.4405], ["Ga", 0.3333, 0.5, 0.4405], ["Ga", 0.5, 0.8333, 0.4405], ["Ga", 0.5, 0.3333, 0.4405], ["Ga", 0.6667, 0.6667, 0.4405], ["Ga", 0.8333, 1.0, 0.4405], ["Ga", 0.6667, 0.1667, 0.4405], ["Ga", 0.8333, 0.5, 0.4405], ["Ga", 0.0, 0.8333, 0.4405], ["Ga", 1.0, 0.3333, 0.4405], ["N", 0.0, 0.5, 0.4266], ["N", 0.1667, 0.8333, 0.4266], ["N", 0.0, 0.0, 0.4266], ["N", 0.1667, 0.3333, 0.4266], ["N", 0.3333, 0.6667, 0.4266], ["N", 0.3333, 0.1667, 0.4266], ["N", 0.5, 0.5, 0.4266], ["N", 0.6667, 0.8333, 0.4266], ["N", 0.5, 0.0, 0.4266], ["N", 0.6667, 0.3333, 0.4266], ["N", 0.8333, 0.6667, 0.4266], ["N", 0.8333, 0.1667, 0.4266], ["Ga", 0.0, 0.5, 0.3841], ["Ga", 0.1667, 0.8333, 0.3841], ["Ga", 0.0, 0.0, 0.3841], ["Ga", 0.1667, 0.3333, 0.3841], ["Ga", 0.3333, 0.6667, 0.3841], ["Ga", 0.3333, 0.1667, 0.3841], ["Ga", 0.5, 0.5, 0.3841], ["Ga", 0.6667, 0.8333, 0.3841], ["Ga", 0.5, 0.0, 0.3841], ["Ga", 0.6667, 0.3333, 0.3841], ["Ga", 0.8333, 0.6667, 0.3841], ["Ga", 0.8333, 0.1667, 0.3841], ["N", 0.1667, 0.6667, 0.3701], ["N", 0.3333, 1.0, 0.3701], ["N", 0.1667, 0.1667, 0.3701], ["N", 0.3333, 0.5, 0.3701], ["N", 0.5, 0.8333, 0.3701], ["N", 0.5, 0.3333, 0.3701], ["N", 0.6667, 0.6667, 0.3701], ["N", 0.8333, 1.0, 0.3701], ["N", 0.6667, 0.1667, 0.3701], ["N", 0.8333, 0.5, 0.3701], ["N", 0.0, 0.8333, 0.3701], ["N", 1.0, 0.3333, 0.3701], ["H", 0.3333, 1.0, 0.348], ["H", 0.1667, 0.1667, 0.348], ["H", 0.3333, 0.5, 0.348], ["H", 0.5, 0.8333, 0.348], ["H", 0.6667, 0.6667, 0.348], ["H", 0.6667, 0.1667, 0.348], ["H", 0.8333, 0.5, 0.348], ["H", 0.0, 0.8333, 0.348], ["H", 1.0, 0.3333, 0.348], ["Ga", 0.0001, 0.5017, 0.0024], ["Ga", 0.1665, 0.8349, 0.9986], ["Ga", 0.0051, 0.0002, 0.9984], ["Ga", 0.1705, 0.3321, 0.9999], ["Ga", 0.332, 0.665, 0.001], ["Ga", 0.3379, 0.1682, 0.9966], ["Ga", 0.5013, 0.4991, 0.0027], ["Ga", 0.6683, 0.8303, 0.0024], ["Ga", 0.4997, 0.9964, 0.9985], ["Ga", 0.6647, 0.331, 0.0002], ["Ga", 0.8351, 0.6687, 0.0011], ["Ga", 0.8326, 0.166, 0.0009], ["N", 0.1675, 0.6697, 0.0143], ["N", 0.3343, 0.0005, 0.0121], ["N", 0.1704, 0.1658, 0.0133], ["N", 0.3329, 0.4993, 0.0146], ["N", 0.4994, 0.8296, 0.0144], ["N", 0.4987, 0.3309, 0.0143], ["N", 0.6679, 0.665, 0.0155], ["N", 0.8381, 0.001, 0.0136], ["N", 0.6657, 0.1651, 0.014], ["N", 0.8321, 0.4988, 0.0147], ["N", 0.0024, 0.8347, 0.0141], ["N", 0.002, 0.3331, 0.0129], ["Ga", 0.1672, 0.6681, 0.0566], ["Ga", 0.3335, 0.0005, 0.0553], ["Ga", 0.1677, 0.1662, 0.0557], ["Ga", 0.333, 0.4999, 0.0568], ["Ga", 0.4997, 0.8331, 0.0566], ["Ga", 0.4992, 0.3319, 0.0565], ["Ga", 0.6671, 0.6665, 0.0574], ["Ga", 0.835, 0.0004, 0.0563], ["Ga", 0.6661, 0.1663, 0.0563], ["Ga", 0.8325, 0.4998, 0.0568], ["Ga", 0.0009, 0.834, 0.0563], ["Ga", 0.0006, 0.333, 0.0563], ["N", 0.0, 0.5, 0.0704], ["N", 0.1667, 0.8333, 0.0704], ["N", 0.0, 0.0, 0.0704], ["N", 0.1667, 0.3333, 0.0704], ["N", 0.3333, 0.6667, 0.0704], ["N", 0.3333, 0.1667, 0.0704], ["N", 0.5, 0.5, 0.0704], ["N", 0.6667, 0.8333, 0.0704], ["N", 0.5, 0.0, 0.0704], ["N", 0.6667, 0.3333, 0.0704], ["N", 0.8333, 0.6667, 0.0704], ["N", 0.8333, 0.1667, 0.0704], ["Ga", 0.0, 0.5, 0.1129], ["Ga", 0.1667, 0.8333, 0.1129], ["Ga", 0.0, 0.0, 0.1129], ["Ga", 0.1667, 0.3333, 0.1129], ["Ga", 0.3333, 0.6667, 0.1129], ["Ga", 0.3333, 0.1667, 0.1129], ["Ga", 0.5, 0.5, 0.1129], ["Ga", 0.6667, 0.8333, 0.1129], ["Ga", 0.5, 0.0, 0.1129], ["Ga", 0.6667, 0.3333, 0.1129], ["Ga", 0.8333, 0.6667, 0.1129], ["Ga", 0.8333, 0.1667, 0.1129], ["N", 0.1667, 0.6667, 0.1268], ["N", 0.3333, 1.0, 0.1268], ["N", 0.1667, 0.1667, 0.1268], ["N", 0.3333, 0.5, 0.1268], ["N", 0.5, 0.8333, 0.1268], ["N", 0.5, 0.3333, 0.1268], ["N", 0.6667, 0.6667, 0.1268], ["N", 0.8333, 1.0, 0.1268], ["N", 0.6667, 0.1667, 0.1268], ["N", 0.8333, 0.5, 0.1268], ["N", 0.0, 0.8333, 0.1268], ["N", 1.0, 0.3333, 0.1268], ["Ga", 0.1667, 0.6667, 0.1694], ["Ga", 0.3333, 1.0, 0.1694], ["Ga", 0.1667, 0.1667, 0.1694], ["Ga", 0.3333, 0.5, 0.1694], ["Ga", 0.5, 0.8333, 0.1694], ["Ga", 0.5, 0.3333, 0.1694], ["Ga", 0.6667, 0.6667, 0.1694], ["Ga", 0.8333, 1.0, 0.1694], ["Ga", 0.6667, 0.1667, 0.1694], ["Ga", 0.8333, 0.5, 0.1694], ["Ga", 0.0, 0.8333, 0.1694], ["Ga", 1.0, 0.3333, 0.1694], ["N", 0.0, 0.5, 0.1833], ["N", 0.1667, 0.8333, 0.1833], ["N", 0.0, 0.0, 0.1833], ["N", 0.1667, 0.3333, 0.1833], ["N", 0.3333, 0.6667, 0.1833], ["N", 0.3333, 0.1667, 0.1833], ["N", 0.5, 0.5, 0.1833], ["N", 0.6667, 0.8333, 0.1833], ["N", 0.5, 0.0, 0.1833], ["N", 0.6667, 0.3333, 0.1833], ["N", 0.8333, 0.6667, 0.1833], ["N", 0.8333, 0.1667, 0.1833], ["Ga", 0.0, 0.5, 0.2258], ["Ga", 0.1667, 0.8333, 0.2258], ["Ga", 0.0, 0.0, 0.2258], ["Ga", 0.1667, 0.3333, 0.2258], ["Ga", 0.3333, 0.6667, 0.2258], ["Ga", 0.3333, 0.1667, 0.2258], ["Ga", 0.5, 0.5, 0.2258], ["Ga", 0.6667, 0.8333, 0.2258], ["Ga", 0.5, 0.0, 0.2258], ["Ga", 0.6667, 0.3333, 0.2258], ["Ga", 0.8333, 0.6667, 0.2258], ["Ga", 0.8333, 0.1667, 0.2258], ["N", 0.1667, 0.6667, 0.2397], ["N", 0.3333, 1.0, 0.2397], ["N", 0.1667, 0.1667, 0.2397], ["N", 0.3333, 0.5, 0.2397], ["N", 0.5, 0.8333, 0.2397], ["N", 0.5, 0.3333, 0.2397], ["N", 0.6667, 0.6667, 0.2397], ["N", 0.8333, 1.0, 0.2397], ["N", 0.6667, 0.1667, 0.2397], ["N", 0.8333, 0.5, 0.2397], ["N", 0.0, 0.8333, 0.2397], ["N", 1.0, 0.3333, 0.2397], ["H", 0.3333, 1.0, 0.2619], ["H", 0.1667, 0.1667, 0.2619], ["H", 0.3333, 0.5, 0.2619], ["H", 0.5, 0.8333, 0.2619], ["H", 0.6667, 0.6667, 0.2619], ["H", 0.6667, 0.1667, 0.2619], ["H", 0.8333, 0.5, 0.2619], ["H", 0.0, 0.8333, 0.2619], ["H", 1.0, 0.3333, 0.2619], ["O", 0.8251, 0.1964, 0.8006], ["N", 0.7793, 0.0306, 0.7487], ["O", 0.8083, 0.8175, 0.7008], ["O", 0.3324, 0.7041, 0.6504], ["Al", 0.7493, 0.6944, 0.7297], ["O", 0.9938, 0.8147, 0.8619], ["N", 0.3679, 0.603, 0.8624], ["O", 0.4869, 0.491, 0.6501], ["Al", 0.1853, 0.5541, 0.8709], ["O", 0.6477, 0.2986, 0.6482], ["N", 0.5799, 0.217, 0.8991], ["O", 0.4642, 0.7134, 0.7044], ["O", 0.5141, 0.9721, 0.9603], ["O", 0.9196, 0.5392, 0.7498], ["Ti", 0.9074, 0.115, 0.7784], ["Ti", 0.3729, 0.1526, 0.8317], ["Ti", 0.8542, 0.2264, 0.9231], ["Ti", 0.6304, 0.1756, 0.6744], ["Ti", 0.1346, 0.3285, 0.7317], ["Al", 0.0057, 0.8466, 0.9362], ["Ti", 0.3238, 0.3288, 0.666], ["N", 0.3242, 0.2061, 0.7996], ["Al", 0.9402, 0.8639, 0.6741], ["O", 0.9619, 0.3254, 0.7374], ["Ti", 0.2666, 0.9885, 0.6741], ["O", 0.2328, 0.9689, 0.841], ["O", 0.7737, 0.453, 0.8032], ["N", 0.4485, 0.3676, 0.7569], ["Ti", 0.4986, 0.6223, 0.8314], ["N", 0.5072, 0.4651, 0.8527], ["Ti", 0.4855, 0.8338, 0.6713], ["O", 0.1886, 0.5837, 0.909], ["N", 0.6633, 0.3489, 0.9593], ["Al", 0.8926, 0.6092, 0.782], ["O", 0.993, 0.5188, 0.9617], ["Ti", 0.6838, 0.6846, 0.9372], ["O", 0.8096, 0.1434, 0.9603], ["O", 0.2946, 0.7827, 0.813], ["O", 0.6786, 0.6375, 0.8142], ["Ti", 0.448, 0.8829, 0.7947], ["O", 0.1039, 0.6481, 0.8585], ["O", 0.9809, 0.1692, 0.7005], ["Al", 0.1494, 0.7854, 0.8299], ["O", 0.7816, 0.2985, 0.701], ["O", 0.9984, 0.6905, 0.9154], ["Al", 0.6597, 0.9728, 0.9478], ["O", 0.5845, 0.282, 0.8344], ["N", 0.5082, 0.6663, 0.9192], ["N", 0.2907, 0.4932, 0.7476], ["O", 0.9762, 0.627, 0.6929], ["O", 0.9723, 0.0062, 0.6499], ["O", 0.8331, 0.8236, 0.9148], ["N", 0.7175, 0.0235, 0.9094], ["Ti", 0.4316, 0.9819, 0.7211], ["Ti", 0.3648, 0.5124, 0.9386], ["N", 0.8364, 0.6833, 0.96], ["Ti", 0.9435, 0.4793, 0.7172], ["O", 0.8432, 0.9459, 0.7991], ["O", 0.1538, 0.566, 0.7091], ["O", 0.4786, 0.0721, 0.8012], ["Al", 0.9799, 0.2238, 0.8729], ["Ti", 0.1467, 0.6511, 0.9414], ["O", 0.6817, 0.8351, 0.9619], ["N", 0.6171, 0.0069, 0.7036], ["N", 0.3546, 0.1888, 0.9543], ["O", 0.1203, 0.0082, 0.9075], ["Al", 0.7182, 0.7641, 0.7852], ["Ti", 0.4409, 0.1954, 0.7688], ["O", 0.6699, 0.5105, 0.9191], ["O", 0.0075, 0.232, 0.9124], ["Ti", 0.6888, 0.25, 0.8019], ["O", 0.5222, 0.0021, 0.6491], ["Ti", 0.6572, 0.649, 0.6709], ["N", 0.3405, 0.3562, 0.9115], ["Al", 0.9694, 0.6617, 0.8778], ["Al", 0.9888, 0.1691, 0.6623], ["O", 0.1487, 0.8141, 0.9575], ["Ti", 0.3001, 0.3573, 0.7809], ["Ti", 0.67, 0.4854, 0.8357], ["O", 0.8039, 0.5136, 0.8659], ["O", 0.0529, 0.5333, 0.6478], ["Ti", 0.6037, 0.863, 0.7353], ["N", 0.625, 0.5458, 0.7059], ["O", 0.3149, 0.1588, 0.6501], ["O", 0.3, 0.3481, 0.7045], ["O", 0.5045, 0.5219, 0.9623], ["N", 0.6531, 0.8124, 0.8636], ["N", 0.4283, 0.8372, 0.7517], ["N", 0.1644, 0.308, 0.6502], ["Ti", 0.7145, 0.942, 0.8325], ["O", 0.2879, 0.6276, 0.9609], ["O", 0.6346, 0.2496, 0.7656], ["Ti", 0.4875, 0.7519, 0.8864], ["O", 0.8635, 0.4052, 0.9155], ["O", 0.0439, 0.005, 0.9586], ["O", 0.1338, 0.3756, 0.8628], ["O", 0.1105, 0.9531, 0.6908], ["O", 0.6334, 0.0445, 0.8439], ["O", 0.6173, 0.7972, 0.652], ["Ti", 0.3299, 0.3866, 0.8713], ["Ti", 0.5249, 0.3074, 0.9303], ["N", 0.6081, 0.7076, 0.7505], ["N", 0.9392, 0.0455, 0.8634], ["Ti", 0.4657, 0.4983, 0.73], ["O", 0.345, 0.0534, 0.7449], ["O", 0.1974, 0.3298, 0.9598], ["N", 0.3124, 0.8542, 0.6948], ["O", 0.4613, 0.1292, 0.6926], ["O", 0.2616, 0.1989, 0.8586], ["O", 0.3617, 0.4991, 0.8077], ["Ti", 0.8138, 0.5104, 0.9433], ["Al", 0.801, 0.9265, 0.8897], ["O", 0.1695, 0.8356, 0.6481], ["Ti", 0.8209, 0.1554, 0.7168], ["Ti", 0.1384, 0.6682, 0.6739], ["Ti", 0.0936, 0.0026, 0.8681], ["O", 0.8375, 0.1713, 0.6504], ["O", 0.8306, 0.7123, 0.7642], ["Ti", 0.2032, 0.1852, 0.9374], ["Ti", 0.595, 0.0608, 0.8837], ["Al", 0.316, 0.6584, 0.7298], ["N", 0.8231, 0.7018, 0.652], ["Al", 0.7536, 0.3524, 0.8844], ["N", 0.107, 0.2273, 0.7659], ["N", 0.5721, 0.8119, 0.807], ["O", 0.4405, 0.8926, 0.8881], ["O", 0.8312, 0.2491, 0.8745], ["O", 0.0196, 0.7162, 0.805]]}, "structure_after_r2scan": {"lattice_angstrom": [[9.567, 5.524, 0.0], [-9.567, 5.524, 0.0], [0.0, 0.0, 46.005]], "sites_fractional": [["Ga", 0.0013, 0.5, 0.6096], ["Ga", 0.1648, 0.8314, 0.6077], ["Ga", 0.9948, 0.998, 0.6092], ["Ga", 0.1645, 0.3328, 0.6098], ["Ga", 0.3295, 0.6687, 0.6103], ["Ga", 0.3286, 0.1638, 0.609], ["Ga", 0.4969, 0.5, 0.6086], ["Ga", 0.6614, 0.8299, 0.6107], ["Ga", 0.5017, 0.0009, 0.6086], ["Ga", 0.6643, 0.3322, 0.6094], ["Ga", 0.8322, 0.6688, 0.6125], ["Ga", 0.8291, 0.1666, 0.6104], ["N", 0.1658, 0.6671, 0.5946], ["N", 0.3336, 0.0003, 0.5959], ["N", 0.1627, 0.1636, 0.5952], ["N", 0.3304, 0.5021, 0.5963], ["N", 0.4979, 0.8323, 0.5957], ["N", 0.4962, 0.332, 0.596], ["N", 0.6642, 0.6656, 0.5961], ["N", 0.8269, 0.9969, 0.5963], ["N", 0.6661, 0.1673, 0.5951], ["N", 0.8326, 0.5016, 0.5974], ["N", 0.9979, 0.8333, 0.596], ["N", 0.9978, 0.3321, 0.5958], ["Ga", 0.1669, 0.6665, 0.5529], ["Ga", 0.3337, 0.0003, 0.5533], ["Ga", 0.1659, 0.1662, 0.5533], ["Ga", 0.3327, 0.5005, 0.5537], ["Ga", 0.5, 0.8329, 0.5535], ["Ga", 0.4996, 0.3331, 0.5534], ["Ga", 0.6669, 0.6671, 0.5538], ["Ga", 0.832, 0.9995, 0.5538], ["Ga", 0.6672, 0.1668, 0.5532], ["Ga", 0.8336, 0.5009, 0.5543], ["Ga", 0.999, 0.8331, 0.5536], ["Ga", 0.9997, 0.3331, 0.5536], ["N", 0.0, 0.5, 0.5395], ["N", 0.1667, 0.8333, 0.5395], ["N", 0.0, 0.0, 0.5395], ["N", 0.1667, 0.3333, 0.5395], ["N", 0.3333, 0.6667, 0.5395], ["N", 0.3333, 0.1667, 0.5395], ["N", 0.5, 0.5, 0.5395], ["N", 0.6667, 0.8333, 0.5395], ["N", 0.5, 0.0, 0.5395], ["N", 0.6667, 0.3333, 0.5395], ["N", 0.8333, 0.6667, 0.5395], ["N", 0.8333, 0.1667, 0.5395], ["Ga", 0.0, 0.5, 0.497], ["Ga", 0.1667, 0.8333, 0.497], ["Ga", 0.0, 0.0, 0.497], ["Ga", 0.1667, 0.3333, 0.497], ["Ga", 0.3333, 0.6667, 0.497], ["Ga", 0.3333, 0.1667, 0.497], ["Ga", 0.5, 0.5, 0.497], ["Ga", 0.6667, 0.8333, 0.497], ["Ga", 0.5, 0.0, 0.497], ["Ga", 0.6667, 0.3333, 0.497], ["Ga", 0.8333, 0.6667, 0.497], ["Ga", 0.8333, 0.1667, 0.497], ["N", 0.1667, 0.6667, 0.4831], ["N", 0.3333, 1.0, 0.4831], ["N", 0.1667, 0.1667, 0.4831], ["N", 0.3333, 0.5, 0.4831], ["N", 0.5, 0.8333, 0.4831], ["N", 0.5, 0.3333, 0.4831], ["N", 0.6667, 0.6667, 0.4831], ["N", 0.8333, 1.0, 0.4831], ["N", 0.6667, 0.1667, 0.4831], ["N", 0.8333, 0.5, 0.4831], ["N", 0.0, 0.8333, 0.4831], ["N", 1.0, 0.3333, 0.4831], ["Ga", 0.1667, 0.6667, 0.4405], ["Ga", 0.3333, 1.0, 0.4405], ["Ga", 0.1667, 0.1667, 0.4405], ["Ga", 0.3333, 0.5, 0.4405], ["Ga", 0.5, 0.8333, 0.4405], ["Ga", 0.5, 0.3333, 0.4405], ["Ga", 0.6667, 0.6667, 0.4405], ["Ga", 0.8333, 1.0, 0.4405], ["Ga", 0.6667, 0.1667, 0.4405], ["Ga", 0.8333, 0.5, 0.4405], ["Ga", 0.0, 0.8333, 0.4405], ["Ga", 1.0, 0.3333, 0.4405], ["N", 0.0, 0.5, 0.4266], ["N", 0.1667, 0.8333, 0.4266], ["N", 0.0, 0.0, 0.4266], ["N", 0.1667, 0.3333, 0.4266], ["N", 0.3333, 0.6667, 0.4266], ["N", 0.3333, 0.1667, 0.4266], ["N", 0.5, 0.5, 0.4266], ["N", 0.6667, 0.8333, 0.4266], ["N", 0.5, 0.0, 0.4266], ["N", 0.6667, 0.3333, 0.4266], ["N", 0.8333, 0.6667, 0.4266], ["N", 0.8333, 0.1667, 0.4266], ["Ga", 0.0, 0.5, 0.3841], ["Ga", 0.1667, 0.8333, 0.3841], ["Ga", 0.0, 0.0, 0.3841], ["Ga", 0.1667, 0.3333, 0.3841], ["Ga", 0.3333, 0.6667, 0.3841], ["Ga", 0.3333, 0.1667, 0.3841], ["Ga", 0.5, 0.5, 0.3841], ["Ga", 0.6667, 0.8333, 0.3841], ["Ga", 0.5, 0.0, 0.3841], ["Ga", 0.6667, 0.3333, 0.3841], ["Ga", 0.8333, 0.6667, 0.3841], ["Ga", 0.8333, 0.1667, 0.3841], ["N", 0.1667, 0.6667, 0.3701], ["N", 0.3333, 1.0, 0.3701], ["N", 0.1667, 0.1667, 0.3701], ["N", 0.3333, 0.5, 0.3701], ["N", 0.5, 0.8333, 0.3701], ["N", 0.5, 0.3333, 0.3701], ["N", 0.6667, 0.6667, 0.3701], ["N", 0.8333, 1.0, 0.3701], ["N", 0.6667, 0.1667, 0.3701], ["N", 0.8333, 0.5, 0.3701], ["N", 0.0, 0.8333, 0.3701], ["N", 1.0, 0.3333, 0.3701], ["H", 0.3333, 1.0, 0.348], ["H", 0.1667, 0.1667, 0.348], ["H", 0.3333, 0.5, 0.348], ["H", 0.5, 0.8333, 0.348], ["H", 0.6667, 0.6667, 0.348], ["H", 0.6667, 0.1667, 0.348], ["H", 0.8333, 0.5, 0.348], ["H", 0.0, 0.8333, 0.348], ["H", 1.0, 0.3333, 0.348], ["Ga", 0.0019, 0.503, 0.0022], ["Ga", 0.1681, 0.8356, 0.9985], ["Ga", 0.0067, 0.0013, 0.9985], ["Ga", 0.1722, 0.3329, 0.9998], ["Ga", 0.3332, 0.6656, 0.0009], ["Ga", 0.3398, 0.1693, 0.9967], ["Ga", 0.5022, 0.5006, 0.0025], ["Ga", 0.6693, 0.831, 0.0022], ["Ga", 0.5018, 0.9975, 0.9985], ["Ga", 0.6673, 0.3329, 0.0003], ["Ga", 0.8369, 0.6703, 0.0008], ["Ga", 0.8341, 0.167, 0.0012], ["N", 0.1692, 0.6705, 0.0144], ["N", 0.3362, 0.0014, 0.0121], ["N", 0.1723, 0.167, 0.0134], ["N", 0.3343, 0.5002, 0.0147], ["N", 0.5006, 0.8302, 0.0144], ["N", 0.5008, 0.3328, 0.0141], ["N", 0.6693, 0.6662, 0.0154], ["N", 0.8392, 0.0015, 0.0137], ["N", 0.6674, 0.1663, 0.0142], ["N", 0.8344, 0.5007, 0.0147], ["N", 0.0045, 0.836, 0.0142], ["N", 0.0039, 0.3343, 0.0129], ["Ga", 0.1674, 0.6683, 0.0566], ["Ga", 0.3337, 0.0006, 0.0552], ["Ga", 0.1679, 0.1663, 0.0557], ["Ga", 0.3331, 0.5001, 0.0568], ["Ga", 0.4997, 0.8332, 0.0565], ["Ga", 0.4994, 0.3322, 0.0564], ["Ga", 0.6672, 0.6666, 0.0572], ["Ga", 0.8351, 0.0004, 0.0563], ["Ga", 0.6661, 0.1664, 0.0563], ["Ga", 0.8328, 0.5001, 0.0567], ["Ga", 0.0011, 0.8342, 0.0562], ["Ga", 0.0009, 0.3333, 0.0562], ["N", 0.0, 0.5, 0.0704], ["N", 0.1667, 0.8333, 0.0704], ["N", 0.0, 0.0, 0.0704], ["N", 0.1667, 0.3333, 0.0704], ["N", 0.3333, 0.6667, 0.0704], ["N", 0.3333, 0.1667, 0.0704], ["N", 0.5, 0.5, 0.0704], ["N", 0.6667, 0.8333, 0.0704], ["N", 0.5, 0.0, 0.0704], ["N", 0.6667, 0.3333, 0.0704], ["N", 0.8333, 0.6667, 0.0704], ["N", 0.8333, 0.1667, 0.0704], ["Ga", 0.0, 0.5, 0.1129], ["Ga", 0.1667, 0.8333, 0.1129], ["Ga", 0.0, 0.0, 0.1129], ["Ga", 0.1667, 0.3333, 0.1129], ["Ga", 0.3333, 0.6667, 0.1129], ["Ga", 0.3333, 0.1667, 0.1129], ["Ga", 0.5, 0.5, 0.1129], ["Ga", 0.6667, 0.8333, 0.1129], ["Ga", 0.5, 0.0, 0.1129], ["Ga", 0.6667, 0.3333, 0.1129], ["Ga", 0.8333, 0.6667, 0.1129], ["Ga", 0.8333, 0.1667, 0.1129], ["N", 0.1667, 0.6667, 0.1268], ["N", 0.3333, 1.0, 0.1268], ["N", 0.1667, 0.1667, 0.1268], ["N", 0.3333, 0.5, 0.1268], ["N", 0.5, 0.8333, 0.1268], ["N", 0.5, 0.3333, 0.1268], ["N", 0.6667, 0.6667, 0.1268], ["N", 0.8333, 1.0, 0.1268], ["N", 0.6667, 0.1667, 0.1268], ["N", 0.8333, 0.5, 0.1268], ["N", 0.0, 0.8333, 0.1268], ["N", 1.0, 0.3333, 0.1268], ["Ga", 0.1667, 0.6667, 0.1694], ["Ga", 0.3333, 1.0, 0.1694], ["Ga", 0.1667, 0.1667, 0.1694], ["Ga", 0.3333, 0.5, 0.1694], ["Ga", 0.5, 0.8333, 0.1694], ["Ga", 0.5, 0.3333, 0.1694], ["Ga", 0.6667, 0.6667, 0.1694], ["Ga", 0.8333, 1.0, 0.1694], ["Ga", 0.6667, 0.1667, 0.1694], ["Ga", 0.8333, 0.5, 0.1694], ["Ga", 0.0, 0.8333, 0.1694], ["Ga", 1.0, 0.3333, 0.1694], ["N", 0.0, 0.5, 0.1833], ["N", 0.1667, 0.8333, 0.1833], ["N", 0.0, 0.0, 0.1833], ["N", 0.1667, 0.3333, 0.1833], ["N", 0.3333, 0.6667, 0.1833], ["N", 0.3333, 0.1667, 0.1833], ["N", 0.5, 0.5, 0.1833], ["N", 0.6667, 0.8333, 0.1833], ["N", 0.5, 0.0, 0.1833], ["N", 0.6667, 0.3333, 0.1833], ["N", 0.8333, 0.6667, 0.1833], ["N", 0.8333, 0.1667, 0.1833], ["Ga", 0.0, 0.5, 0.2258], ["Ga", 0.1667, 0.8333, 0.2258], ["Ga", 0.0, 0.0, 0.2258], ["Ga", 0.1667, 0.3333, 0.2258], ["Ga", 0.3333, 0.6667, 0.2258], ["Ga", 0.3333, 0.1667, 0.2258], ["Ga", 0.5, 0.5, 0.2258], ["Ga", 0.6667, 0.8333, 0.2258], ["Ga", 0.5, 0.0, 0.2258], ["Ga", 0.6667, 0.3333, 0.2258], ["Ga", 0.8333, 0.6667, 0.2258], ["Ga", 0.8333, 0.1667, 0.2258], ["N", 0.1667, 0.6667, 0.2397], ["N", 0.3333, 1.0, 0.2397], ["N", 0.1667, 0.1667, 0.2397], ["N", 0.3333, 0.5, 0.2397], ["N", 0.5, 0.8333, 0.2397], ["N", 0.5, 0.3333, 0.2397], ["N", 0.6667, 0.6667, 0.2397], ["N", 0.8333, 1.0, 0.2397], ["N", 0.6667, 0.1667, 0.2397], ["N", 0.8333, 0.5, 0.2397], ["N", 0.0, 0.8333, 0.2397], ["N", 1.0, 0.3333, 0.2397], ["H", 0.3333, 1.0, 0.2619], ["H", 0.1667, 0.1667, 0.2619], ["H", 0.3333, 0.5, 0.2619], ["H", 0.5, 0.8333, 0.2619], ["H", 0.6667, 0.6667, 0.2619], ["H", 0.6667, 0.1667, 0.2619], ["H", 0.8333, 0.5, 0.2619], ["H", 0.0, 0.8333, 0.2619], ["H", 1.0, 0.3333, 0.2619], ["O", 0.8199, 0.1863, 0.8007], ["N", 0.7774, 0.0293, 0.7482], ["O", 0.8056, 0.8142, 0.7008], ["O", 0.3323, 0.7033, 0.6504], ["Al", 0.7476, 0.69, 0.7294], ["O", 0.9861, 0.8161, 0.8637], ["N", 0.3707, 0.6103, 0.8611], ["O", 0.4879, 0.4894, 0.6498], ["Al", 0.1889, 0.5582, 0.8708], ["O", 0.6462, 0.2972, 0.6484], ["N", 0.5893, 0.2192, 0.8998], ["O", 0.4655, 0.7105, 0.7036], ["O", 0.5191, 0.9761, 0.9603], ["O", 0.9239, 0.5327, 0.7504], ["Ti", 0.9039, 0.109, 0.7782], ["Ti", 0.3707, 0.144, 0.8311], ["Ti", 0.8573, 0.2295, 0.9236], ["Ti", 0.6271, 0.1726, 0.6745], ["Ti", 0.1331, 0.3227, 0.7312], ["Al", 0.0075, 0.8496, 0.936], ["Ti", 0.3259, 0.3267, 0.6658], ["N", 0.3208, 0.1999, 0.7994], ["Al", 0.9393, 0.8619, 0.6744], ["O", 0.9633, 0.3219, 0.7362], ["Ti", 0.2649, 0.9837, 0.6742], ["O", 0.2284, 0.9613, 0.841], ["O", 0.7752, 0.4478, 0.8031], ["N", 0.4465, 0.3601, 0.757], ["Ti", 0.4939, 0.6203, 0.83], ["N", 0.5132, 0.4734, 0.854], ["Ti", 0.4886, 0.8332, 0.6711], ["O", 0.1937, 0.5868, 0.9087], ["N", 0.6714, 0.3503, 0.9594], ["Al", 0.8925, 0.6031, 0.7819], ["O", 0.9976, 0.5225, 0.9617], ["Ti", 0.6831, 0.6861, 0.9368], ["O", 0.8131, 0.1455, 0.9607], ["O", 0.2857, 0.7726, 0.8107], ["O", 0.6731, 0.6333, 0.8133], ["Ti", 0.4409, 0.8783, 0.7933], ["O", 0.1051, 0.6513, 0.8586], ["O", 0.9821, 0.1647, 0.7003], ["Al", 0.1485, 0.7809, 0.8289], ["O", 0.7789, 0.294, 0.7012], ["O", 0.9989, 0.6909, 0.9155], ["Al", 0.6642, 0.9758, 0.9478], ["O", 0.5801, 0.2813, 0.834], ["N", 0.5115, 0.663, 0.9183], ["N", 0.2932, 0.4881, 0.747], ["O", 0.9786, 0.6249, 0.6935], ["O", 0.9731, 0.0039, 0.6498], ["O", 0.8335, 0.8256, 0.915], ["N", 0.7246, 0.0275, 0.9097], ["Ti", 0.4289, 0.9758, 0.721], ["Ti", 0.3647, 0.5125, 0.9384], ["N", 0.8414, 0.6865, 0.9599], ["Ti", 0.9436, 0.4754, 0.7171], ["O", 0.838, 0.9392, 0.7988], ["O", 0.1564, 0.5626, 0.7086], ["O", 0.4706, 0.0649, 0.8018], ["Al", 0.9869, 0.2282, 0.8736], ["Ti", 0.1506, 0.6545, 0.9412], ["O", 0.6817, 0.8353, 0.9618], ["N", 0.6169, 0.0026, 0.7027], ["N", 0.3611, 0.1924, 0.9546], ["O", 0.1253, 0.0073, 0.9085], ["Al", 0.7235, 0.7596, 0.7845], ["Ti", 0.4369, 0.1868, 0.7688], ["O", 0.6713, 0.5093, 0.9196], ["O", 0.0118, 0.2371, 0.9131], ["Ti", 0.6875, 0.2482, 0.8025], ["O", 0.5195, 0.0005, 0.649], ["Ti", 0.6563, 0.6463, 0.6709], ["N", 0.3362, 0.3544, 0.9115], ["Al", 0.969, 0.6633, 0.8777], ["Al", 0.9903, 0.1665, 0.6623], ["O", 0.1526, 0.8157, 0.9576], ["Ti", 0.2961, 0.3494, 0.7809], ["Ti", 0.6677, 0.4855, 0.8359], ["O", 0.8054, 0.5131, 0.8658], ["O", 0.0499, 0.5284, 0.648], ["Ti", 0.6062, 0.8591, 0.7347], ["N", 0.6239, 0.5437, 0.7057], ["O", 0.3155, 0.1567, 0.6502], ["O", 0.3007, 0.3392, 0.7044], ["O", 0.5056, 0.5252, 0.9622], ["N", 0.6592, 0.8189, 0.8634], ["N", 0.4295, 0.8322, 0.7507], ["N", 0.1664, 0.3066, 0.6504], ["Ti", 0.7071, 0.9417, 0.8315], ["O", 0.2905, 0.629, 0.961], ["O", 0.6297, 0.2399, 0.7662], ["Ti", 0.4922, 0.7538, 0.8857], ["O", 0.8685, 0.4084, 0.9154], ["O", 0.0471, 0.0071, 0.959], ["O", 0.1403, 0.3796, 0.8634], ["O", 0.1097, 0.9498, 0.691], ["O", 0.6334, 0.0496, 0.8441], ["O", 0.618, 0.7967, 0.6514], ["Ti", 0.331, 0.3852, 0.8713], ["Ti", 0.5331, 0.3076, 0.9311], ["N", 0.6109, 0.7069, 0.7506], ["N", 0.9503, 0.0519, 0.8646], ["Ti", 0.4608, 0.4864, 0.7297], ["O", 0.3411, 0.0439, 0.745], ["O", 0.2023, 0.3309, 0.96], ["N", 0.3101, 0.8492, 0.6949], ["O", 0.4599, 0.1253, 0.693], ["O", 0.2711, 0.1991, 0.859], ["O", 0.3548, 0.4881, 0.8083], ["Ti", 0.8189, 0.516, 0.9427], ["Al", 0.8069, 0.9309, 0.8894], ["O", 0.1688, 0.8326, 0.6481], ["Ti", 0.8203, 0.1523, 0.7158], ["Ti", 0.1394, 0.6638, 0.6738], ["Ti", 0.0961, 0.0023, 0.8687], ["O", 0.8401, 0.1698, 0.6504], ["O", 0.8307, 0.7045, 0.7635], ["Ti", 0.2081, 0.1856, 0.9373], ["Ti", 0.5996, 0.062, 0.8841], ["Al", 0.3182, 0.6534, 0.7292], ["N", 0.8232, 0.6998, 0.6524], ["Al", 0.7608, 0.3547, 0.8842], ["N", 0.1045, 0.2224, 0.7654], ["N", 0.563, 0.8111, 0.8075], ["O", 0.4459, 0.8938, 0.8897], ["O", 0.8374, 0.2515, 0.8745], ["O", 0.0118, 0.7133, 0.8058]]}, "definitions": "The barrier for holes is the channel's valence edge less the insulator's, and that for electrons is the insulator's conduction edge less the channel's. By our own rule, the glass's valence edge passes over one filled level for every 20 anions, which in oxides usually puts it 0.2 to 0.7 eV under the highest, and with nitrogen can put it further. Its conduction edge passes over up to as many empty levels that are spread over fewer than ten atoms.", "run_times": ["r²SCAN and HSE06 on the channel's crystal (4 atoms): 11 s on 16 vCPUs (Intel Xeon).", "melt, quench and vibrations of the glass with PET-MAD, 6 runs (112 atoms): 1,492 to 2,085 s each on 4 vCPUs (AMD EPYC, Intel Xeon).", "r²SCAN relaxation of the glass in the DFT code, 6 runs (112 atoms): 224 to 932 s each on 16 vCPUs (Intel Xeon).", "levels of the glass in the DFT code, once with HSE06 and twice with dielectric-dependent PBE0, 6 runs (112 atoms): 419 to 773 s each on 16 vCPUs (Intel Xeon).", "melt and quench of the insulator on the channel with PET-MAD, 10 runs (296 atoms): 1,299 to 1,741 s each on 16 vCPUs (AMD EPYC).", "r²SCAN relaxation of the stack in the DFT code, 10 runs (386 atoms): 446 to 1,219 s each on 16 vCPUs (Intel Xeon)."]}